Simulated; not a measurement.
{"formula": "TlCuSc2S4", "space_group": "Cmcm", "property": "refractive index and optical absorption", "method": {"name": "r²SCAN by independent particles, moved to HSE06's gap, without excitons, local fields, phonons or spin–orbit coupling", "program": "dft", "known_error": "In our tests on 54 crystals with direct gaps over 1.2 eV, it missed the refractive index measured below the gap by 3% on average, while Abbe numbers were about a quarter too high, and absorption near the edge was often only half the measured."}, "notes": ["If p, d or f levels of Tl form a band edge, spin–orbit coupling mixes them, which can brighten a weak or forbidden transition, though not one that parity forbids, and can shrink the spread between polarisations.", "The onsets share the error of HSE06's gap. In our tests on 80 compounds of Cu or Ag, HSE06 missed the measured gap by 0.35 eV on average, and was usually too narrow.", "The remaining notes are on the crystal's structure and ground state.", "r²SCAN puts Cu's and Ag's filled d levels too high, so such a compound's gap is typically 0.6 to 1.1 eV too narrow, and can close."], "caution": "Some of these results are doubtful; see the notes after them.", "values": {"refractive_index_at_long_wavelengths": 2.83, "electronic_permittivity": 8.02, "refractive_index_at_589_nm": 3.14, "refractive_index_at_589_nm_by_polarisation": {"along a": 3.15, "along b": 3.01, "along c": 3.24}, "birefringence_at_long_wavelengths": 0.09, "birefringence_at_589_nm": 0.23, "abbe_number": null, "onset_of_direct_absorption_at_1_per_μm_eV": 1.83, "onset_above_band_gap_eV": 0.56, "onset_of_direct_absorption_at_10_per_μm_eV": 2.82, "direct_absorption_at_589_nm_per_μm": 2.4, "efficiency_of_an_ideal_solar_cell_0.5_μm_thick_by_direct_absorption_percent": 18.2}, "structure": {"cell": {"a": 3.776, "b": 13.07, "c": 13.286}, "sites": [["Tl", "4c", 0, 0.1105, 0.25], ["Cu", "4c", 0, 0.8305, 0.25], ["Sc", "8f", 0, 0.3675, 0.0638], ["S", "4a", 0, 0, 0], ["S", "4c", 0, 0.4289, 0.25], ["S", "8f", 0, 0.2589, 0.6032]], "relaxed_in": "r²SCAN", "starting_structure": "a calculated one from the Alexandria database"}, "ground_state": {"method": "r²SCAN", "program": "dft", "energy_above_hull_meV_per_atom": 24, "magnetic_order": "none"}, "notes_on_the_results": {"notes": ["Every transition is moved up by 0.64 eV, which makes the least direct gap 1.53 eV, as in HSE06. The band gap in HSE06 is 1.27 eV, and without phonons nothing is absorbed between the two.", "The transition across r²SCAN's least direct gap, at Γ, is weak: its Kane energy 2|p|²/m is 0.11 eV, as a mean over polarisations (0.00 along a, 0.14 along b and 0.18 along c). That is summed over the 2 transitions within about 0.03 eV of the lowest. The first transition at that point whose mean Kane energy is 1 eV or more lies 1.69 eV higher.", "Some polarisation reaches 1 per μm at 1.67 eV, and at 1.89 eV all of them do, a spread of 0.22 eV. By axis, it is first reached at 1.89 eV along a, 1.67 eV along b and 1.88 eV along c.", "Up to 9 eV, the mean ε₂, smoothed by 0.1 eV, has 5 peaks, of which the lowest in energy and the most prominent are 0.66 at 2.1 eV, 9.5 at 3.3 eV, 10 at 4.0 eV and 9.4 at 6.0 eV.", "Light of 589 nm lies above the direct gap, so the index there is the real part of a complex one, which we haven't tested and which can change fast with the wavelength. The mean index rises by 0.3073 from 656 to 486 nm, for an Abbe number of 7.0, which doesn't count, since the crystal absorbs at or near those wavelengths.", "Sunlight (AM1.5G) offers 36.7 mA/cm² above the band gap of 1.27 eV, of which a film 500 nm thick on a mirror, with no reflection at its front, absorbs 20.6 by direct transitions. With only the radiative loss of a perfect absorber with that gap, a film's efficiency would be 18.2%."]}, "run_times": {"this_property": ["HSE06 single point with band energies (16 atoms, 40 k-points, bands at 2 k-points): 14 s on 16 vCPUs (AMD EPYC).", "r²SCAN single point with independent-particle optics (16 atoms, 96 k-points, 161 bands, k·p interpolation between the k-points): 2.0 min on 4 vCPUs (Intel Xeon).", "r²SCAN single point with independent-particle optics (16 atoms, 96 k-points, 1 k-point for the optics, 43 empty bands): 43 s on 4 vCPUs (Intel Xeon).", "Together these used 14 vCPU-minutes."]}}